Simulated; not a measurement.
{"formula": "Ba3MnTi2O8", "space_group": "P-3m1", "property": "effective masses", "method": {"name": "r²SCAN+U without spin–orbit coupling or phonons, as the bare bands' conductivity masses, averaged over each edge's carriers at 300 K", "program": "The DFT code and BoltzTraP2 26.3.1"}, "notes": ["A carrier's mass is the harmonic mean over directions.", "The distance to the next band is the least at one k-point, among the states within 0.1 eV of the edge.", "A density-of-states mass is that of one band with both spins which would hold as many carriers.", "The moments are held in their order, which a real crystal may have lost at 300 K. Another order, even of nearly the same energy, can halve or double a heavy mass.", "Values are capped at 50 mₑ. A heavier mass is only rough, and the interpolation's noise can make it far too light.", "These masses can depend strongly on the U, and with the same U two codes differed by a quarter in one of our tests. Real carriers in such a crystal may hop as small polarons, which are left out.", "The remaining notes are on the crystal's structure and ground state.", "In our tests on oxides of divalent Mn or Ni, the gap in r²SCAN with a U was mostly too narrow, by up to 1.8 eV.", "r²SCAN+U can choose the wrong magnetic order, or give one to a crystal that really has none."], "caution": "Some of these results are doubtful; see the notes after them.", "values": {"electron_mass_mₑ": 1.7, "electron_masses_by_direction_mₑ": {"in the ab plane": 1.8, "along c": 1.5}, "electron_density_of_states_mass_mₑ": 1.8, "effective_density_of_conduction_states_at_300_K_per_cm3": 5.9e+19, "conduction_bottom_at": "Γ", "distance_to_the_next_conduction_band_of_its_spin_eV": 0.0, "distance_to_the_conduction_bottom_of_the_other_spin_eV": 0.09, "hole_mass_mₑ": "over 50", "hole_masses_by_direction_mₑ": {"in the ab plane": "over 50", "along c": "over 50"}, "hole_density_of_states_mass_mₑ": 31, "effective_density_of_valence_states_at_300_K_per_cm3": 4.4e+21, "valence_top_at": "A", "distance_to_the_next_valence_band_of_its_spin_eV": 0.0, "distance_to_the_valence_top_of_the_other_spin_eV": 1.32}, "structure": {"cell": {"a": 5.853, "c": 7.489}, "sites": [["Ba", "1a", 0, 0, 0], ["Ba", "2d", "1/3", "2/3", 0.3501], ["Mn", "1b", 0, 0, 0.5], ["Ti", "2d", "1/3", "2/3", 0.784], ["O", "2d", "1/3", "2/3", 0.0214], ["O", "6i", 0.1683, 0.8317, 0.6849]], "relaxed_in": "r²SCAN+U (U = 1.7 eV on Mn and 1.4 eV on Ti)", "starting_structure": "a calculated one from the Alexandria database"}, "ground_state": {"method": "r²SCAN+U", "program": "dft", "energy_above_hull_meV_per_atom": 25, "magnetic_order": "ferromagnetic", "kind_of_order_is_decided_in_this_method": false}, "notes_on_the_results": {"notes": ["Holes, whose edge lies at A: 240 mₑ in the ab plane and 220 along c, with a harmonic mean of 230. Their density-of-states mass, that of one band with both spins which would hold as many carriers as all their valleys do, is 31.3 mₑ. Two bands of one spin meet at the edge. The other spin's edge lies about 1.32 eV lower.", "The remaining notes are on the crystal's structure and ground state.", "The magnetic order is undecided, since the lowest states are too close to rank with confidence.", "The gap depends on the order: in r²SCAN+U and on the same k-points, another state, with opposed spins and no net moment, has a gap that is 0.05 eV wider."], "on_the_method": {"known_error": "We have no test on magnets or on bands as narrow as its holes', whose masses depend strongly on the functional and the U, and whose real carriers often hop as small polarons."}}, "run_times": {"this_property": ["r²SCAN+U single point with band energies, 5 runs (14 atoms, 288 k-points, spin-polarised): from 15 s (bands at 38 k-points) to 41 s (bands at 320 k-points) on 16 vCPUs (AMD EPYC), summing to 2.4 min.", "BoltzTraP2, band interpolation and Boltzmann transport (14 atoms, 7 bands, 279 irreducible k-points): 7 s on 4 vCPUs (AMD EPYC).", "Together these used 38 vCPU-minutes."]}}